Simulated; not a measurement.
{"formula": "KBaB5O9", "space_group": "P2_1/c", "property": "the gap in a hybrid made for molecules, with unscreened exchange at long range", "method": {"name": "a long-range corrected hybrid, starting from the crystal as relaxed in r²SCAN", "program": "dft", "settings": {"hybrid": "LC-wPBE"}, "run_in": "LC-ωPBE", "as_run": ["The DFT code calculated the crystal as relaxed in r²SCAN, with no atom moved, in LC-ωPBE, which has no exact exchange at short range and 100% at long range, on PBE."], "in_general": "CAM-B3LYP (Yanai et al., 2004) and LC-ωPBE (Vydrov and Scuseria, 2006) lack a crystal's screening. Spin–orbit coupling and zero-point motion are left out. Allowing for those, in our tests CAM-B3LYP's gaps were 1 to 3 eV too wide in semiconductors and main-group oxides, and LC-ωPBE's 4 to 5, reaching 5 and 7 with partly filled d shells. CAM-B3LYP was within about 1 eV in alkali halides and alkaline-earth fluorides. The DFT code gives the levels and the moments. Our own scripts find the band edges, taking levels between the k-mesh's points from a like hybrid of shorter range."}, "notes": ["The DFT code calculated the crystal as relaxed in r²SCAN, with no atom moved, in LC-ωPBE, which has no exact exchange at short range and 100% at long range, on PBE."], "values": {"band_gap_by_LC-ωPBE_in_eV": 12.4}, "structure": {"cell": {"a": 6.69, "b": 14.509, "c": 8.482, "beta": 104.49}, "sites": [["K", "4e", 0.0335, 0.0856, 0.3411], ["Ba", "4e", 0.4079, 0.7273, 0.4442], ["B", "4e", 0.0457, 0.1537, 0.8599], ["B", "4e", 0.0847, 0.2443, 0.6185], ["B", "4e", 0.2968, 0.5617, 0.729], ["B", "4e", 0.3313, 0.1155, 0.7288], ["B", "4e", 0.42, 0.548, 0.1739], ["O", "4e", 0.0078, 0.1848, 0.0156], ["O", "4e", 0.0147, 0.7305, 0.7604], ["O", "4e", 0.0912, 0.5744, 0.6964], ["O", "4e", 0.2456, 0.1891, 0.6038], ["O", "4e", 0.2595, 0.1299, 0.8733], ["O", "4e", 0.2828, 0.0256, 0.6529], ["O", "4e", 0.361, 0.6356, 0.1486], ["O", "4e", 0.3691, 0.0264, 0.2698], ["O", "4e", 0.4372, 0.6313, 0.7273]], "relaxed_in": "r²SCAN", "starting_structure": "a measured one from the Crystallography Open Database"}, "notes_on_the_results": {"notes": ["Band gap (LC-ωPBE): 12.40 eV, indirect, from a point near k = (0.25, 0.5, −0.25) to Γ. The least direct gap is 12.43 eV, at Γ. r²SCAN's own gap is 5.62 eV, from a point near k = (0.26, 0, 0.13) to Γ, and its least direct gap is 5.64 eV. Here k is in the reciprocal axes of the conventional cell."]}, "run_times": {"this_calculation": ["LC-ωPBE single point (64 atoms, 8 k-points): 3.1 min on 32 vCPUs (AMD EPYC).", "The DFT code, double-range-separated hybrid single point with band energies (64 atoms, 8 k-points, bands at 5 k-points): 3.5 min on 32 vCPUs (AMD EPYC).", "Together these used 3.5 vCPU-hours."]}}